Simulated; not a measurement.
{"formula": "LaYPTe", "space_group": "R3m", "property": "relaxed structure and formation energy", "method": {"name": "r²SCAN+rVV10", "program": "dft"}, "notes": ["A learned potential took the relaxation's first steps, and DFT finished it. No distortion of lower symmetry was looked for, except any that an order of spins or orbitals brings, so the crystal may be unstable against one.", "The values with spin–orbit coupling rest on a further run, with no atom moved. All the others leave it out.", "The hull is built from a list of measured and predicted phases of these elements, in the same method. Most of those were relaxed by a learned potential and then loosely by DFT, which in a few left the potential's cell as it was.", "In our tests the cohesive energies of 22 transition metals missed by 0.4 eV per atom on average, and a compound carries its elements' errors in proportion.", "The states at the Fermi level are averaged over about 0.1 eV.", "Our list of phases has no other structure of this formula, so none was compared."], "structure": {"cell": {"a": 4.175, "c": 22.462}, "sites": [["La", "3a", 0, 0, 0], ["Y", "3a", 0, 0, 0.1929], ["P", "3a", 0, 0, 0.5933], ["Te", "3a", 0, 0, 0.4337]], "relaxed_in": "r²SCAN+rVV10", "before_relaxation": {"source": "a calculated one from the Alexandria database", "space_group": "R3m", "cell": {"a": 4.19, "c": 22.488}, "sites": [["La", "3a", 0, 0, 0], ["Y", "3a", 0, 0, 0.1932], ["P", "3a", 0, 0, 0.5936], ["Te", "3a", 0, 0, 0.4338]]}}, "values": {"formation_energy_eV_per_atom": -1.789, "energy_above_hull_meV_per_atom": 94, "cohesive_energy_eV_per_atom": 5.44, "band_gap_eV": 0.0, "states_at_fermi_level_per_eV_per_atom": 0.56, "unenhanced_sommerfeld_coefficient_mJ_per_K2_per_mol_of_atoms": 1.32, "density_g_per_cm3": 5.68, "volume_Å3_per_atom": 28.25, "magnetic_order": "none", "formation_energy_with_spin_orbit_eV_per_atom": -1.786, "band_gap_with_spin_orbit_eV": 0.0, "states_at_fermi_level_with_spin_orbit_per_eV_per_atom": 0.56, "dimensions_of_bonding": 3, "is_polar": true, "nearest_neighbours_Å": {"Y–P": 2.84, "La–P": 2.92, "Y–Te": 3.18}, "neighbours": {"La": "3 P at 2.92 Å and 3 Te at 3.30 Å [LaP₃Te₃ octahedron, angles 78 to 95°]", "Y": "3 P at 2.84 Å and 3 Te at 3.18 Å [YP₃Te₃ trigonal prism]", "P": "3 Y at 2.84 Å and 3 La at 2.92 Å", "Te": "3 Y at 3.18 Å and 3 La at 3.30 Å"}, "shortest_distances_of_other_pairs_Å": {"La–Y": 3.97}, "lowest_mixture_of_other_formulas": [{"formula": "Y3P2Te", "space_group": "P6_3/mmc", "share_of_atoms": 0.5, "formation_energy_eV_per_atom": -1.874, "structure_is_by_analogy": true}, {"formula": "La2PTe", "space_group": "R-3m", "share_of_atoms": 0.25, "formation_energy_eV_per_atom": -1.913, "structure_is_from": "Alexandria"}, {"formula": "La6PTe5", "space_group": "C2/m", "share_of_atoms": 0.25, "formation_energy_eV_per_atom": -1.871, "structure_is_from": "Alexandria"}], "energy_above_that_mixture_meV_per_atom": 94}, "notes_on_the_results": {"notes": ["Through its 3 P and 3 Te, La shares a face with 1 Y, edges with 6 La and 3 Y, and corners with 9 Y. Through its 3 P and 3 Te, Y shares a face with 1 La, edges with 3 La and 6 Y, and corners with 9 La.", "The formation energy is relative to double hcp La, hcp Y (ferromagnetic in r²SCAN+rVV10, unlike the real metal; the moments lower that metal by about 40 meV per Y atom), black P (measured enthalpies usually start from red P or else from white P, which lies higher) and trigonal Te.", "No lower state came from starting with parallel or opposed spins."], "on_the_method": {"known_error": "On compounds with a large volume per atom in our tests, it missed measured formation enthalpies by 0.06 eV per atom and volumes by 1.7% on average. Its competing phases and elements may have used any of our builds. Put on one zero, their energies agreed within 0.13 meV per atom in nine of ten, but about one magnetic run in fifty ended in another state."}}, "run_times": {"relaxation_and_ground_state": ["The learned potential PET-MAD, first guess at the structure, which DFT may not use (4 atoms): 11 s on 4 vCPUs (AMD EPYC).", "r²SCAN+rVV10 single point, 7 runs: from 7 s (4 atoms, 338 k-points, light settings) to 15 s (8 atoms, 169 k-points, spin-polarised, light settings) on 4 vCPUs (AMD EPYC), summing to 72 s.", "r²SCAN+rVV10 single point, 2 runs (8 atoms, 196 k-points, spin-polarised, light settings): 8 to 9 s each on 16 vCPUs (AMD EPYC).", "r²SCAN+rVV10 relaxation (4 atoms, 392 k-points, 5 steps): 15 s on 4 vCPUs (AMD EPYC).", "r²SCAN+rVV10 relaxation (4 atoms, 2,048 k-points, 5 steps): 16 s on 16 vCPUs (AMD EPYC).", "r²SCAN+rVV10 single point with band energies (4 atoms, 400 k-points, bands at 213 k-points): 17 s on 4 vCPUs (AMD EPYC).", "r²SCAN+rVV10 single point with density of states (4 atoms, 1,372 k-points): 20 s on 4 vCPUs (AMD EPYC).", "r²SCAN+rVV10+SOC single point with density of states (4 atoms, 1,372 k-points): 25 s on 16 vCPUs (AMD EPYC).", "Together these used 24 vCPU-minutes."]}}